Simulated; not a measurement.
{"formula": "BaRuTaO6", "space_group": "P312", "property": "band gap and magnetic moments under pressure", "method": {"name": "r²SCAN, from cells of slightly less and more volume with the shape and atoms relaxed, at 0 K", "program": "dft", "known_error": "In our tests of r²SCAN on nine mostly stiff crystals without moments, the gap's dE/d ln V was on average 1.0 eV from the measured one and its dE/dP 7 meV per GPa, though a soft crystal's error per GPa can be many times that, and those tests say nothing of a magnet's slopes."}, "notes": ["The slopes leave out spin–orbit coupling, which can change them.", "The remaining notes are on the crystal's structure and ground state.", "The magnetic orders were compared without spin–orbit coupling, which is strong on Ru, and can change which is lowest.", "r²SCAN can choose the wrong magnetic order, or give one to a crystal that really has none."], "caution": "Some of these results are doubtful; see the notes after them.", "values": {"gap_slope_with_pressure_meV_per_GPa": -1.6, "gap_slope_with_log_volume_eV": 0.15, "least_direct_gap_slope_with_log_volume_eV": -0.03, "log_moment_slope_with_log_volume": 0.04, "hydrostatic_bulk_modulus_GPa": 90.2}, "structure": {"cell": {"a": 5.272, "c": 5.744}, "sites": [["Ba", "1a", 0, 0, 0], ["Ru", "1d", "1/3", "2/3", 0.5], ["Ta", "1f", "2/3", "1/3", 0.5], ["O", "6l", 0.0045, 0.3883, 0.3082]], "relaxed_in": "r²SCAN", "starting_structure": "a calculated one from the Alexandria database"}, "ground_state": {"method": "r²SCAN", "program": "dft", "energy_above_hull_meV_per_atom": 47, "band_gap_eV": 1.5, "band_gap_with_spin_orbit_eV": 1.47, "magnetic_order": "antiferromagnetic"}, "notes_on_the_results": {"notes": ["With 2% less and more volume (steps of 0.02 in ln V), and the shape and atoms relaxed, in the same magnetic order, the pressure changes by +1.88 and −1.73 GPa, which is a bulk modulus of 90.2 GPa. Each 1% of volume changes a by 0.17% and c by 0.66%.", "The r²SCAN gap changes by −4 meV when squeezed and by +2 meV when stretched, so dE/d ln V is 0.15 eV and dE/dP is −1.6 meV per GPa.", "The least direct gap changes by 0 meV when squeezed and by −1 meV when stretched, so its dE/d ln V is −0.03 eV and its dE/dP is 0.3 meV per GPa.", "The integral of the spin density's size, which is 0.34 μB per atom, changes by −0.09% when squeezed and by +0.07% when stretched, so d ln m/d ln V is 0.04.", "A slope of under 1 eV in the volume is within the method's error, so even its sign is unsure.", "The remaining notes are on the crystal's structure and ground state.", "A non-collinear magnetic order, of which none was calculated, is likely to be lower.", "Without a U, the gap in r²SCAN of a compound with moments on an open d shell can be several times too narrow."]}, "run_times": {"this_property": ["r²SCAN relaxation in a fixed cell, 7 runs (18 atoms, 128 k-points, spin-polarised): from 32 s (2 steps) to 59 s (6 steps) on 16 vCPUs (AMD EPYC), summing to 5.1 min.", "r²SCAN single point with band energies, 3 runs (18 atoms, 128 k-points, spin-polarised): from 24 s (bands at 48 k-points) to 32 s (bands at 58 k-points) on 16 vCPUs (AMD EPYC), summing to 82 s.", "Together these used 1.7 vCPU-hours."]}}